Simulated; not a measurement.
{"material": "amorphous Si₃₅Se₆₅", "nominal_atomic_percent": {"Se": 65.0, "Si": 35.0}, "how_its_cells_were_made": "A learned potential (a NEP) cooled 6 melts of about 100 atoms (starting temperature 1200 K) at 0.7 K/ps, under 0.3 GPa, and another, PET-MAD, annealed them. VASP, in r²SCAN+rVV10 without spin, then relaxed each glass's atoms and volume at 0 K. The melts were cooled under a load, which was chosen to bring six trial glasses near their measured densities. So fast a quench leaves more disorder than a real glass has, and the composition may really crystallise or unmix.", "cell": "Number 4 of 6. One cell's values scatter about the glass's.", "atoms_in_the_cell": {"Se": 65, "Si": 35}, "structure": {"method": "A learned potential's quench, last relaxed in r²SCAN+rVV10 by our DFT code.", "cubic_cell_side_angstrom": 14.475, "positions_angstrom": {"Se": [[5.58, 0.02, 13.53], [11.33, 2.81, 4.61], [4.79, 12.73, 7.03], [4.25, 0.37, 6.17], [5.51, 9.21, 11.64], [10.17, 7.77, 11.51], [10.55, 4.15, 12.65], [0.18, 2.8, 6.22], [2.55, 3.09, 8.84], [12.65, 13.69, 11.99], [2.92, 10.18, 8.81], [13.54, 2.77, 12.13], [6.19, 9.68, 7.88], [0.59, 11.58, 6.25], [10.5, 13.95, 4.49], [14.1, 0.38, 3.54], [1.78, 6.16, 6.7], [0.13, 8.52, 4.21], [13.84, 4.91, 9.35], [6.29, 7.11, 4.99], [1.71, 11.54, 13.19], [8.16, 9.91, 2.7], [0.64, 0.34, 0.19], [8.16, 6.13, 0.33], [13.12, 10.69, 0.69], [5.64, 2.44, 1.6], [1.5, 11.37, 2.57], [4.53, 5.87, 0.24], [14.43, 5.04, 3.41], [9.19, 10.81, 13.65], [9.82, 8.56, 7.92], [8.57, 11.97, 6.5], [7.87, 1.17, 7.18], [3.81, 12.76, 9.17], [9.15, 2.41, 0.9], [10.63, 11.33, 10.49], [6.85, 3.64, 12.57], [8.94, 4.98, 7.1], [5.04, 0.62, 9.76], [1.14, 5.2, 13.42], [1.68, 0.26, 11.24], [11.64, 10.33, 4.92], [7.6, 3.71, 4.21], [7.34, 6.43, 9.76], [11.78, 1.74, 8.75], [5.04, 11.06, 0.68], [14.24, 11.6, 10.08], [11.4, 13.91, 1.09], [12.76, 2.98, 1.04], [3.37, 2.74, 12.89], [3.58, 14.16, 2.28], [7.07, 12.2, 10.59], [0.63, 14.34, 7.83], [11.88, 12.81, 7.8], [1.71, 8.33, 0.67], [7.39, 13.5, 2.3], [4.9, 11.16, 4.15], [9.69, 7.17, 4.18], [12.49, 5.95, 6.17], [1.4, 8.31, 11.3], [5.42, 3.65, 7.35], [12.94, 7.35, 13.46], [4.0, 5.79, 10.9], [9.07, 14.38, 12.46], [13.75, 8.8, 7.9]], "Si": [[6.45, 11.39, 2.5], [8.72, 4.08, 13.97], [5.6, 1.37, 7.72], [0.92, 4.33, 7.76], [5.89, 6.98, 11.42], [0.34, 10.27, 11.82], [13.24, 0.77, 1.45], [0.01, 6.5, 5.2], [3.69, 11.89, 2.33], [6.98, 9.97, 10.04], [13.69, 9.82, 5.88], [8.15, 5.74, 5.08], [1.02, 1.47, 9.39], [0.73, 7.42, 13.29], [13.55, 2.7, 9.82], [13.15, 4.09, 5.05], [10.78, 12.21, 5.94], [7.97, 8.63, 4.65], [8.67, 8.34, 9.88], [7.51, 3.3, 6.49], [11.09, 2.43, 14.06], [0.92, 10.47, 0.56], [5.33, 2.24, 13.84], [8.99, 12.18, 11.82], [0.8, 10.52, 8.31], [11.13, 0.17, 13.39], [8.22, 9.74, 6.76], [3.33, 5.03, 12.96], [14.33, 0.65, 12.54], [5.61, 0.14, 1.36], [12.91, 0.34, 7.29], [6.38, 5.87, 13.43], [12.32, 0.77, 4.98], [12.9, 9.63, 13.15], [10.74, 9.88, 12.23]]}}, "density": {"method": "The volume that VASP's r²SCAN+rVV10 gave after the learned potential's quench.", "known_error": "It was about 4% under the measured density in 32 chalcogenide glasses and films.", "g_per_cm3": 3.35}, "thermal_conductivity": {"method": "Calculated by the harmonic theory of Allen and Feldman, in r²SCAN+rVV10 without spin, by our plane-wave PAW DFT code. That relaxed the cell's atoms again at its volume, to 0.003 eV/Å, and found its force constants by perturbation theory, at 300 eV and Γ. They were interpolated to 4×4×4 wavevectors, with the long-ranged forces of the Born charges. A mode's diffusivity sums its couplings to the others by the heat flux, and we gave that sum's delta function a Gaussian's standard deviation of 0.5 meV, which is four spacings of the lower half of the modes. The modes have Bose–Einstein statistics, and the structure is frozen at every temperature. Anharmonicity, the long free paths of sound waves, any electrons' heat and a film's interfaces are left out.", "known_error": "It usually reads low, and it failed its check on changes. For about 35 chalcogenide glasses and films at room temperature, it gave a median of about 0.75 of the measured value, and 0.6 to 1.15 for eight in ten. Most bulk selenides read about 0.7, as did Ge₂Sb₂Te₅, the best-measured film, while one laboratory's films and two Te-rich glasses mostly read high. It followed the changes among bulk Ge–Ga–Se glasses, but among like tellurides it did worse than assuming none. Other temperatures are unchecked, and many such glasses soften or crystallise below 600 K.", "at_300_k_w_per_m_k": 0.166, "along_x_y_and_z_at_300_k_w_per_m_k": [0.141, 0.221, 0.135], "by_temperature_w_per_m_k": {"100 K": 0.129, "150 K": 0.144, "200 K": 0.155, "250 K": 0.161, "300 K": 0.166, "400 K": 0.17, "500 K": 0.173, "600 K": 0.175}}, "dielectric_response": {"method": "Perturbation theory in r²SCAN+rVV10 by our DFT code, on one shifted k-point, with the ions' part from the harmonic modes at Γ. One soft mode can dominate that part in a cell.", "known_error": "These weren't checked against measurements, and defect levels in a quenched cell's gap can inflate them. In 99 chalcogenide cells the electronic constant was a median 6% above that of a method in VASP, and the static one 9%.", "electronic_dielectric_constant": 4.88, "static_dielectric_constant": 7.84, "mean_born_charges_e": {"Se": -1.09, "Si": 2.03}}, "run_times": ["r²SCAN+rVV10 relaxation, perturbation theory with a field and Allen–Feldman sums in our DFT code (100 atoms): 886 s on 16 vCPUs (AMD EPYC)."]}